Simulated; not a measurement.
{"formula": "CaNb2O3(PO4)2", "space_group": "C2/c", "property": "surface energy and band edges", "of": {"face": "(1 1 0)", "termination": "half a plane of O, with O (out of OP) at 0.99 Å, P (out of OP) at 1.29 Å, O at 1.96 Å, Ca at 2.05 Å, half a plane of O at 2.22 Å and O at 2.46 Å beneath it as cut"}, "method": {"name": "r²SCAN on a slab", "program": "dft"}, "notes": ["The cut isn't flat, but goes round some atoms.", "The cut breaks 8.3 Ca–O (2.37 Å) and 4.2 Nb–O (1.98 Å) bonds per nm², for the two new faces together.", "The slab is bare and stoichiometric. A learned potential (PET-OMat) chose its cut and starting positions, from which r²SCAN relaxed it, with its middle held.", "The remaining notes are on the crystal's structure and ground state.", "In a wide-gap oxide of Ti, V, Nb, Ta, Mo or W, the gap in r²SCAN is typically 0 to 15% below the measured edge of absorption, by our tests."], "caution": "Some of these results are doubtful; see the notes after them.", "structure": {"cell": {"a": 14.952, "b": 10.811, "c": 5.231, "beta": 93.72}, "sites": [["Ca", "4e", 0, 0.106, 0.25], ["Nb", "8f", 0.1246, 0.3804, 0.2377], ["P", "8f", 0.1476, 0.1671, 0.7452], ["O", "4e", 0, 0.3327, 0.25], ["O", "8f", 0.0842, 0.0689, 0.6342], ["O", "8f", 0.1117, 0.4751, 0.9267], ["O", "8f", 0.1191, 0.2141, 0.006], ["O", "8f", 0.1495, 0.2752, 0.5526], ["O", "8f", 0.2439, 0.1155, 0.7862]], "relaxed_in": "r²SCAN", "starting_structure": "a calculated one from the Materials Project", "slab": {"atoms": 96, "thickness_A": 26.3, "surface_cell": {"a": 5.23, "b": 9.23, "gamma": 87.0}}}, "values": {"surface_energy_J_per_m2": null, "ionisation_energy_eV": null, "electron_affinity_eV": null}, "ground_state": {"method": "r²SCAN", "program": "dft", "energy_above_hull_meV_per_atom": 0, "magnetic_order": "none"}, "notes_on_the_results": {"notes": ["More than 3.5 Å below the face, neighbouring atoms move 0.5 Å against each other as the slab relaxes, so it may no longer be a piece of this crystal. So its figures are unreliable, and none is given as a value."], "on_the_method": {"known_error": "None applies, since it gives no value."}}, "run_times": {"this_property": ["The learned potential PET-OMat, first guess at the structure, which DFT may not use (32 atoms): 10 s on 4 vCPUs (AMD EPYC).", "The learned potential PET-OMat, screening and relaxations of candidate slabs, 4 runs (at most 128 atoms): from 5.8 min (1 face) to 25 min (13 faces) on 16 vCPUs (AMD EPYC), summing to 47 min.", "r²SCAN relaxation in a fixed cell, 6 runs (8 k-points, cell with vacuum): from 33 s (64 atoms, 8 steps) to 1.7 min (96 atoms, 12 steps) on 16 vCPUs (AMD EPYC), summing to 5.9 min.", "r²SCAN single point, 9 runs: from 10 s (64 atoms, 3 k-points, cell with vacuum) to 56 s (96 atoms, 12 k-points, cell with vacuum) on 16 vCPUs (AMD EPYC), summing to 4.0 min.", "r²SCAN single point, 2 runs (32 atoms): 17 s (32 k-points) and 17 s (36 k-points) on 4 vCPUs (AMD EPYC).", "r²SCAN single point with band energies, 3 runs (96 atoms, bands at 22 k-points, cell with vacuum): from 82 s (8 k-points) to 1.7 min (12 k-points) on 16 vCPUs (AMD EPYC), summing to 4.7 min.", "r²SCAN single point with band energies, 2 runs (32 atoms, bands at 1 k-point): 15 s (12 k-points) and 19 s (16 k-points) on 4 vCPUs (AMD EPYC).", "HSE06 single point with band energies (32 atoms, 12 k-points, bands at 2 k-points): 26 s on 16 vCPUs (AMD EPYC).", "HSE06 single point, 2 runs (64 atoms, cell with vacuum): 55 s (3 k-points) and 1.7 min (6 k-points) on 16 vCPUs (AMD EPYC).", "Together these used 17 vCPU-hours.", "These runs were for 3 cuts of its faces together."]}}